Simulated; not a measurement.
{"formula": "Cs2CdH2Br6", "space_group": "C2/m", "property": "effective masses", "method": {"name": "r²SCAN+rVV10 without spin–orbit coupling or phonons, as the bare bands' conductivity masses, averaged over each edge's carriers at 300 K", "program": "The DFT code and BoltzTraP2 26.3.1", "known_error": "In our tests against HSE06 with spin–orbit coupling, r²SCAN's mean masses were 8% off for the electrons of 12 semiconductors and 13% off for the holes of nine, which were mostly too light."}, "notes": ["A carrier's mass is the harmonic mean over directions.", "The distance to the next band is the least at one k-point, among the states within 0.1 eV of the edge.", "Coordinates of k are in the reciprocal axes of the conventional cell.", "The remaining notes are on the crystal's structure and ground state.", "The gap of a halide in r²SCAN+rVV10 is typically 25 to 35% too narrow, by our tests."], "structure": {"cell": {"a": 12.586, "b": 7.837, "c": 8.865, "beta": 130.21}, "sites": [["Cs", "4i", 0.2402, 0, 0.7291], ["Cd", "2a", 0, 0, 0], ["H", "4i", 0.3721, 0, 0.2463], ["Br", "4i", 0.3032, 0, 0.3283], ["Br", "8j", 0.0147, 0.24, 0.7957]], "relaxed_in": "r²SCAN+rVV10", "starting_structure": "a calculated one from the Alexandria database"}, "values": {"electron_mass_mₑ": 0.4, "electron_masses_by_direction_mₑ": {"along b": 0.32, "at 12° from c": 0.43, "at 12° from the normal to the bc plane": 0.49}, "electron_density_of_states_mass_mₑ": 0.39, "effective_density_of_conduction_states_at_300_K_per_cm3": 6.2e+18, "conduction_bottom_at": "Γ", "distance_to_the_next_conduction_band_eV": 0.96, "hole_mass_mₑ": 1.4, "hole_masses_by_direction_mₑ": {"along b": 0.53, "at 6° from c": 3.2, "at 6° from the normal to the bc plane": 33}, "hole_density_of_states_mass_mₑ": 2.9, "effective_density_of_valence_states_at_300_K_per_cm3": 1.2e+20, "valence_top_at": "zone-boundary point k = (0, 0, 0.5)", "distance_to_the_next_valence_band_eV": 0.27}, "ground_state": {"method": "r²SCAN+rVV10", "program": "dft", "energy_above_hull_meV_per_atom": 54, "magnetic_order": "none"}, "run_times": {"this_property": ["r²SCAN+rVV10 single point with band energies, 6 runs (11 atoms, 3×3×3 k-mesh): from 7 s (bands at 103 k-points) to 23 s (bands at 320 k-points) on 16 vCPUs (Intel Xeon), summing to 89 s.", "BoltzTraP2, band interpolation and Boltzmann transport (11 atoms, 4 bands, 657 irreducible k-points): 28 s on 4 vCPUs (AMD EPYC).", "Together these used 26 vCPU-minutes."]}}